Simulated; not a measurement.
{"formula": "YbS", "space_group": "Fm-3m", "property": "the electronic and static permittivities, Born charges and optical vibrations at Γ", "method": {"name": "the dielectric response, starting from the crystal as relaxed in r²SCAN0", "program": "our DFT code", "run_in": "r²SCAN0", "as_run": ["Our DFT code calculated the response to a field and the vibrations at Γ by perturbation theory in r²SCAN0, for the relaxed crystal."], "by_quantity": ["birefringence: r²SCAN0, of the electrons alone, at long wavelengths; in size", "refractive index: r²SCAN0, of the electrons alone, at long wavelengths"], "in_general": "Perturbation theory gives the electronic permittivity and, except in most magnets, the Born charges. Where it can't take the ground state's functional, another stands in. Harmonic vibrations give the ions' part. Against measurements, r²SCAN's electronic permittivity was typically 5% off (HSE06's 2%), at worst 31% high or 66% low, and the top frequency 3%. Across 120 crystals, r²SCAN's static permittivity was typically 4% off below 20, and 21% above. Our DFT code gives the electrons' response and force constants. A repeat uses VASP. Our own scripts take slopes where runs give only forces or Berry phases, impose symmetry and sum rules, find the modes, and apply Gonze and Lee's formulas."}, "notes": ["Our DFT code calculated the response to a field and the vibrations at Γ by perturbation theory in r²SCAN0, for the relaxed crystal."], "values": {"electronic_permittivity": 5.8, "static_permittivity": 11.9, "refractive_index": 2.408, "birefringence": 0, "lowest_optical_vibration_at_Γ_in_cm⁻¹": 193, "highest_vibration_at_Γ_without_the_longitudinal_shift_in_cm⁻¹": 193, "highest_vibration_at_Γ_with_the_longitudinal_shift_in_cm⁻¹": 277}, "structure": {"cell": {"a": 5.692}, "sites": [["Yb", "4a", 0, 0, 0], ["S", "4b", 0.5, 0.5, 0.5]], "relaxed_in": "r²SCAN0", "starting_structure": "a measured one from the Crystallography Open Database"}, "notes_on_the_results": {"notes": ["Electronic permittivity ε∞, with the ions held: 5.80. Well below the gap and above the vibrations, the mean gives a refractive index of 2.408.", "Born charges in e, as means over directions: Yb +2.40, S −2.40.", "Static permittivity, with the ions free and the cell held: 11.9. The ions' part comes from the vibration at 193 cm⁻¹, whose kinetic energy is 84% S and 16% Yb.", "Optical vibrations at Γ, without the longitudinal shift, in cm⁻¹: 193* (×3). Those marked * are infrared-active. With the field that a long polar wave brings, the highest frequency in any direction is 277 cm⁻¹."]}, "run_times": {"this_calculation": ["Our DFT code, r²SCAN0 DFPT Γ-point phonons with their ground state (2 atoms, 9×9×9 k-mesh): 3.7 min on 16 vCPUs (Intel Xeon).", "Our DFT code, r²SCAN0 single point (2 atoms, 6×6×6 k-mesh): 7 s on 16 vCPUs (Intel Xeon).", "Our DFT code, r²SCAN0 DFPT permittivity and Born charges with their ground state, 2 runs (2 atoms): 24 s (6×6×6 k-mesh) and 1.8 min (9×9×9 k-mesh) on 16 vCPUs (Intel Xeon).", "Together these used 96 vCPU-minutes."]}}